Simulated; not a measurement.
{"formula": "Cs5AgAs2", "space_group": "R-3m", "property": "refractive index and optical absorption", "method": {"name": "r²SCAN+rVV10 by independent particles, moved to HSE06's gap, without excitons, local fields, phonons or spin–orbit coupling", "program": "dft", "known_error": "In our tests on 54 crystals with direct gaps over 1.2 eV, it missed the refractive index measured below the gap by 3% on average, while Abbe numbers were about a quarter too high, and absorption near the edge was often only half the measured."}, "notes": ["The onsets share the error of HSE06's gap. In our tests on 80 compounds of Cu or Ag, HSE06 missed the measured gap by 0.35 eV on average, and was usually too narrow.", "Coordinates of k are in the reciprocal axes of the conventional cell.", "The remaining notes are on the crystal's structure and ground state.", "The gap in r²SCAN+rVV10 is typically 20 to 30% too narrow, by our tests."], "caution": "Some of these results are doubtful; see the notes after them.", "values": {"refractive_index_at_long_wavelengths": 2.57, "electronic_permittivity": 6.62, "refractive_index_at_589_nm": 3.27, "refractive_index_at_589_nm_by_polarisation": {"across c": 3.11, "along c": 3.59}, "birefringence_at_long_wavelengths": 0.239, "birefringence_at_589_nm": 0.489, "abbe_number": null, "onset_of_direct_absorption_at_1_per_μm_eV": 1.93, "onset_above_band_gap_eV": 0.42, "onset_of_direct_absorption_at_10_per_μm_eV": 2.25, "direct_absorption_at_589_nm_per_μm": 8.0, "efficiency_of_an_ideal_solar_cell_0.5_μm_thick_by_direct_absorption_percent": 17.6}, "structure": {"cell": {"a": 6.181, "c": 28.396}, "sites": [["Cs", "3a", 0, 0, 0], ["Cs", "6c", 0, 0, 0.1359], ["Cs", "6c", 0, 0, 0.2826], ["Ag", "3b", 0, 0, 0.5], ["As", "6c", 0, 0, 0.4114]], "relaxed_in": "r²SCAN+rVV10", "starting_structure": "a calculated one from the Alexandria database"}, "ground_state": {"method": "r²SCAN+rVV10", "program": "dft", "energy_above_hull_meV_per_atom": 0, "magnetic_order": "none"}, "notes_on_the_results": {"notes": ["Every transition is moved up by 0.37 eV, which makes the least direct gap 1.93 eV, as in HSE06. The band gap in HSE06 is 1.51 eV, and without phonons nothing is absorbed between the two.", "The transition across r²SCAN+rVV10's least direct gap, at the zone-boundary point k = (0, 0, 1.5), is weak: its Kane energy 2|p|²/m is 0.92 eV, as a mean over polarisations (0.33 across c and 2.1 along c). Several states lie at each end, and the Kane energy is summed over those at one end. The first transition at that point whose mean Kane energy is 1 eV or more lies 1.44 eV higher.", "The polarisations' onsets lie close together: their spread, from where one reaches 1 per μm to where all do, is 0.02 eV.", "Up to 9 eV, the mean ε₂, smoothed by 0.1 eV, has a peak of 9.9 at 3.2 eV.", "Light of 589 nm lies above the direct gap, so the index there is the real part of a complex one, which we haven't tested and which can change fast with the wavelength. The mean index rises by 0.3123 from 656 to 486 nm, for an Abbe number of 7.3, which doesn't count, since the crystal absorbs at or near those wavelengths.", "Sunlight (AM1.5G) offers 28.7 mA/cm² above the band gap of 1.51 eV, of which a film 500 nm thick on a mirror, with no reflection at its front, absorbs 16.0 by direct transitions. With only the radiative loss of a perfect absorber with that gap, a film's efficiency would be 17.6%. With so indirect a gap a real film also absorbs with a phonon's help, as silicon does, and could be far more efficient."]}, "run_times": {"this_property": ["HSE06 single point with band energies (8 atoms, 49 k-points, bands at 4 k-points): 28 s on 16 vCPUs (Intel Xeon).", "r²SCAN+rVV10 single point with independent-particle optics (8 atoms, 64 k-points, 100 bands, k·p interpolation between the k-points): 48 s on 4 vCPUs (Intel Xeon).", "r²SCAN+rVV10 single point with independent-particle optics (8 atoms, 64 k-points, 1 k-point for the optics, 18 empty bands): 31 s on 4 vCPUs (Intel Xeon).", "Together these used 13 vCPU-minutes."]}}